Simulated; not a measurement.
{"material": "amorphous Al₇₄B₂₆ oxynitride with 22% N", "family": "silicate glasses and oxynitrides", "design": {"base": "Al", "second": "B", "second_percent": 26, "third": null, "third_percent": 0, "fourth": null, "fourth_percent": 0, "nitrogen": 22}, "nominal_atomic_percent": {"Al": 31.47, "B": 11.06, "N": 12.64, "O": 44.83}, "method": "One cell of this glass, which learned potentials quenched from the melt and DFT then relaxed. One cell's values scatter about the glass's. Springs kept the hot anions from pairing. So fast a quench leaves more disorder than a real glass has, and the composition may really crystallise or unmix. VASP then calculated the cells in r²SCAN+rVV10 at one k-point, without spin. A cell counts as relaxed if no force is over 0.15 eV/Å. A learned potential proposes how the ions follow a strain or a field, and directions in which it slides are pinned. That can leave one cell's modulus a fifth too high. The moduli are Voigt's averages, an upper bound. Neighbours are counted within 1.32 times the cation's usual distance to its three nearest anions, and their means are over the cations. The mean bond length averages each kind of bond's median. The formation energy is from the elements' crystals and molecules, whose runs had their own cutoff and k-meshes, with no correction. The electrons' responses are plain r²SCAN's. The spectrum is of independent electrons on a finer mesh, with the empty bands raised by HSE06's shift. Tauc's line is fitted where α is 30,000 to 200,000 per cm, and no gap is given where it ends well below the cells' lowest transitions. The index is at 633 nm, from ε∞ in a finite field, with that spectrum's dispersion.", "check_against_measurements": {"summary": "Against measurements on dense films and bulk glasses of oxides and oxynitrides, this method's mean error, and its root-mean-square error in a change, were: density 1% low and 5% (45 cases); Young's modulus 18% low and 21% (29 cases); index 1% high and 3% (34 cases); dielectric constant κ 3% low and 37% (76 cases); Tauc gap 13% low and 23% (31 cases, and 1 with no value). Over amorphous materials of all sorts, they were 1% high and 2% for 50 bond lengths, and 1% high and 13% for 53 coordination numbers. No formation energy or thermal conductivity was compared.", "properties": {"density": {"bar": "met", "least_change_taken_as_resolved": "12%"}, "Young's modulus": {"bar": "missed, with an error in a change of 21% (23% among films), against a bar of 11% and 64% for predicting no change", "least_change_taken_as_resolved": "26%"}, "refractive index": {"bar": "missed, with an error in a change of 4.1% among films, against a bar of 3.5% and 19% for predicting no change", "least_change_taken_as_resolved": "7%"}, "dielectric constant κ": {"bar": "missed, with an error in a change of 37% (45% among films), against a bar of 15% and 90% for predicting no change", "least_change_taken_as_resolved": "57%"}, "Tauc gap": {"bar": "missed, with an error in a change of 23%, against a bar of 9% and 39% for predicting no change", "least_change_taken_as_resolved": "26%"}, "mean bond length": {"bar": "missed, with an error in a change of 2.7% among films, against a bar of 2% and 22% for predicting no change", "least_change_taken_as_resolved": "4%"}, "mean coordination number": {"bar": "missed, with an error in a change of 13% (15% among films), against a bar of 10% and 69% for predicting no change", "least_change_taken_as_resolved": "17%"}}}, "caution": "Some of these results are doubtful; see the notes after them.", "atoms_in_the_cell": {"Al": 32, "B": 11, "N": 13, "O": 45}, "density_g_per_cm3": 3.003, "youngs_modulus_gpa": 155.622, "mean_coordination": 4.256, "mean_bond_length_angstrom": 1.766, "formation_energy_ev_per_atom": -2.606, "static_dielectric_constant": 8.539, "refractive_index": 1.741, "tauc_gap_ev": 5.76, "bulk_modulus_gpa": 114.634, "shear_modulus_gpa": 61.088, "electronic_dielectric_constant": 2.978, "hse06_gap_between_levels_at_gamma_ev": 4.38, "failures": [], "structure_from_the_learned_potential": {"cubic_cell_side_angstrom": 10.159, "positions_angstrom": {"Al": [[8.808, 7.746, 3.524], [8.381, 0.572, 7.08], [1.012, 4.439, 7.672], [0.778, 9.142, 8.533], [0.661, 9.983, 3.138], [6.452, 9.05, 2.031], [6.006, 6.417, 9.003], [1.969, 4.943, 2.157], [9.66, 6.846, 8.358], [3.181, 5.083, 4.459], [1.02, 2.623, 4.63], [4.365, 4.583, 0.555], [4.632, 1.701, 8.672], [7.256, 5.948, 1.51], [8.939, 0.416, 0.242], [5.391, 1.282, 3.939], [9.581, 3.864, 9.882], [5.842, 3.999, 2.9], [4.521, 1.426, 1.378], [7.074, 7.971, 6.878], [9.502, 2.421, 2.074], [5.504, 5.443, 5.782], [2.641, 9.139, 0.938], [7.916, 4.827, 7.233], [7.982, 2.87, 4.836], [1.616, 1.806, 10.147], [1.695, 1.83, 7.532], [7.221, 2.303, 9.359], [2.696, 6.46, 9.483], [1.715, 7.436, 3.743], [0.976, 9.488, 5.795], [2.475, 6.988, 6.638]], "B": [[4.799, 8.697, 8.001], [9.592, 6.014, 1.705], [3.277, 9.612, 7.424], [4.848, 7.444, 0.889], [5.73, 0.169, 6.556], [6.56, 7.967, 4.533], [10.064, 5.758, 5.378], [3.339, 2.851, 3.044], [7.854, 5.373, 4.458], [8.365, 7.88, 0.378], [5.488, 3.92, 8.186]], "N": [[8.787, 7.215, 1.734], [2.211, 3.651, 3.536], [6.141, 7.17, 5.492], [2.013, 0.046, 7.252], [4.205, 3.221, 1.928], [6.995, 9.721, 6.574], [4.51, 6.435, 10.09], [7.375, 4.496, 5.49], [8.996, 6.225, 4.555], [4.693, 0.017, 7.723], [7.234, 8.695, 3.647], [3.55, 8.199, 7.63], [6.001, 5.136, 7.672]], "O": [[9.534, 2.947, 3.775], [1.858, 8.85, 2.483], [5.976, 2.63, 7.85], [5.249, 0.942, 5.58], [2.55, 5.048, 0.523], [2.334, 5.605, 7.952], [9.803, 9.722, 7.028], [5.624, 1.561, 10.133], [8.979, 4.863, 1.216], [7.451, 6.749, 10.013], [6.672, 2.51, 3.62], [8.166, 6.691, 7.449], [0.527, 0.376, 9.753], [0.648, 2.886, 8.651], [9.847, 4.969, 6.53], [4.339, 8.711, 0.908], [5.548, 0.369, 2.415], [9.735, 0.633, 2.047], [1.566, 3.07, 6.292], [2.892, 1.941, 8.84], [0.697, 2.996, 1.031], [7.178, 5.289, 3.237], [0.029, 8.648, 4.135], [5.907, 7.321, 1.77], [8.135, 0.884, 8.825], [0.633, 6.049, 2.299], [8.627, 1.975, 6.121], [4.869, 4.492, 4.315], [3.719, 5.889, 5.896], [9.366, 8.177, 9.509], [5.952, 8.036, 8.31], [8.132, 3.787, 8.764], [2.858, 0.787, 0.949], [7.739, 9.208, 0.746], [0.832, 7.605, 7.474], [1.228, 6.017, 5.073], [2.93, 6.223, 3.11], [3.693, 1.686, 3.638], [1.043, 0.813, 4.561], [1.933, 8.112, 9.837], [6.104, 4.618, 1.182], [4.53, 3.788, 9.138], [2.227, 8.272, 5.257], [0.055, 5.337, 9.052], [8.388, 2.244, 0.682]]}}, "structure_relaxed_by_dft": {"cubic_cell_side_angstrom": 10.138, "positions_angstrom": {"Al": [[8.779, 7.742, 3.525], [8.37, 0.574, 7.058], [1.008, 4.424, 7.661], [0.772, 9.123, 8.511], [0.661, 9.96, 3.134], [6.406, 9.035, 2.011], [6.013, 6.4, 8.981], [1.965, 4.93, 2.151], [9.645, 6.832, 8.344], [3.173, 5.07, 4.452], [1.006, 2.616, 4.628], [4.352, 4.571, 0.547], [4.618, 1.705, 8.657], [7.257, 5.919, 1.499], [8.921, 0.403, 0.23], [5.372, 1.278, 3.939], [9.562, 3.856, 9.867], [5.829, 3.985, 2.879], [4.515, 1.432, 1.374], [7.069, 7.971, 6.874], [9.479, 2.415, 2.067], [5.502, 5.425, 5.757], [2.648, 9.123, 0.944], [7.912, 4.816, 7.215], [7.96, 2.861, 4.822], [1.614, 1.803, 10.131], [1.672, 1.82, 7.523], [7.205, 2.299, 9.336], [2.688, 6.45, 9.45], [1.71, 7.411, 3.723], [0.973, 9.455, 5.783], [2.469, 6.968, 6.614]], "B": [[4.787, 8.672, 7.998], [9.588, 6.02, 1.708], [3.268, 9.585, 7.408], [4.85, 7.411, 0.883], [5.712, 0.196, 6.555], [6.528, 7.97, 4.526], [10.039, 5.747, 5.37], [3.321, 2.845, 3.045], [7.834, 5.359, 4.451], [8.351, 7.866, 0.384], [5.473, 3.914, 8.154]], "N": [[8.783, 7.216, 1.732], [2.193, 3.645, 3.535], [6.132, 7.165, 5.491], [2.002, 0.037, 7.235], [4.185, 3.218, 1.922], [6.971, 9.719, 6.547], [4.503, 6.421, 10.054], [7.353, 4.483, 5.48], [8.972, 6.214, 4.547], [4.681, 0.017, 7.719], [7.206, 8.691, 3.632], [3.542, 8.173, 7.623], [5.988, 5.128, 7.646]], "O": [[9.508, 2.939, 3.764], [1.854, 8.824, 2.478], [5.971, 2.618, 7.825], [5.232, 0.985, 5.59], [2.543, 5.048, 0.519], [2.329, 5.585, 7.927], [9.766, 9.678, 7.0], [5.622, 1.56, 10.114], [8.97, 4.861, 1.216], [7.45, 6.725, 9.987], [6.658, 2.501, 3.606], [8.148, 6.68, 7.437], [0.525, 0.383, 9.717], [0.636, 2.881, 8.643], [9.814, 4.961, 6.529], [4.352, 8.69, 0.926], [5.528, 0.376, 2.415], [9.719, 0.627, 2.033], [1.549, 3.066, 6.287], [2.879, 1.932, 8.821], [0.702, 2.993, 1.038], [7.168, 5.268, 3.218], [0.031, 8.625, 4.137], [5.914, 7.28, 1.766], [8.119, 0.88, 8.799], [0.639, 6.046, 2.333], [8.626, 1.982, 6.111], [4.862, 4.481, 4.295], [3.724, 5.879, 5.883], [9.357, 8.17, 9.488], [5.948, 8.019, 8.298], [8.115, 3.785, 8.746], [2.855, 0.786, 0.947], [7.707, 9.195, 0.741], [0.837, 7.586, 7.461], [1.233, 6.003, 5.069], [2.94, 6.208, 3.101], [3.672, 1.673, 3.632], [1.032, 0.81, 4.557], [1.94, 8.099, 9.823], [6.095, 4.599, 1.161], [4.518, 3.77, 9.112], [2.229, 8.252, 5.241], [0.061, 5.328, 9.044], [8.377, 2.248, 0.672]]}}, "notes_on_the_results": {"known_limit": "Over the 6 cells of amorphous Al₇₄B₂₆ oxynitride with 22% N, 5 of the 66 B atoms have only two neighbours. The learned potential's fast quench often leaves such atoms, so boron's coordination here, and the properties that depend on it, needn't be a real glass's."}, "run_times": ["melt and quench on the learned potential PET-MAD-S 1.6 (with VASP's single points, to correct its pressure), 6 runs (99 to 101 atoms): 5,616 to 7,744 s each on 4 vCPUs (AMD EPYC).", "r²SCAN+rVV10 relaxation in VASP, 6 runs (99 to 101 atoms): 137 to 426 s each on 16 vCPUs (AMD EPYC, Intel Xeon).", "r²SCAN response to a field in VASP, 4 runs (99 to 101 atoms): 534 to 1,086 s each on 16 vCPUs (AMD EPYC).", "r²SCAN+rVV10 force constants in VASP, 4 runs (99 to 101 atoms): 361 to 760 s each on 16 vCPUs (AMD EPYC, Intel Xeon).", "r²SCAN+rVV10 elastic constants in VASP, 6 runs (99 to 101 atoms): 496 to 1,030 s each on 16 vCPUs (AMD EPYC, Intel Xeon).", "HSE06 levels in VASP, 4 runs (99 to 101 atoms): 121 to 176 s each on 16 vCPUs (AMD EPYC).", "r²SCAN optical spectrum in VASP, 4 runs (99 to 101 atoms): 288 to 1,043 s each on 16 vCPUs (AMD EPYC, Intel Xeon)."]}